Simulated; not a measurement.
{"fragment": "Ti(CH3)Cl3", "formula": "TiCH3Cl3", "covered_by": "H*, 24 in the cell, or 17.1 a nm²", "face": "Al₃Ti(110)", "about": "Part of a network of reactions for the thermal atomic layer deposition of Al3Ti on itself. The slab was cut from the crystal at rev-vdW-DF2's lattice (a = 3.833, c = 8.610 Å), and is 8.1 Å thick, with its lowest 57% of atoms held and Al outermost. In rev-vdW-DF2 it had the lowest surface energy of 23 endings of 9 low-index faces that aren't polar, each in its smallest cell, at chemical potentials midway between those of the film's equilibria with its two neighbouring solids. In rev-vdW-DF2's tests of this slab with Cl, CO and an adatom, a finer k-mesh than the energies' moved an energy of adsorption by up to 0.03 eV (1.9%), a wider cell (where the site was the same) by 0.007 eV (0.5%), and more held layers by 0.07 eV (4.5%), where the percentages are of those energies' mean size.", "method": "Plane-wave PAW DFT in our DFT code. rev-vdW-DF2 made the structures and vibrations, from starts that learned potentials proposed, and r²SCAN+rVV10, optB88-vdW and RPBE are single points on those structures. optB88-vdW is close kin to rev-vdW-DF2, so their agreement shows little. RPBE has no dispersion, so it binds large fragments too weakly, to the slab and to each other. A star marks what is adsorbed. Energies are electronic, with no zero-point energy unless they say so. PET-MAD ran with D3 dispersion. The slab is Al66Ti18, with its lowest 48 atoms held, in a cell of 1.40 nm² by 27.5 Å, with a dipole correction. Its k-mesh is 2×2 shifted for structures and 3×3 shifted for energies, which are extrapolated from a Gaussian smearing of 0.2 eV. Each energy had a search for lower electronic states. rev-vdW-DF2's also tested for a magnet, and the other methods have spin only where it found one. In a bond or a structure the slab's atoms are marked (s) and the layer's (l), and z is from the slab's highest atom under the layer alone. Atoms count as bonded within 1.22 times the sum of their covalent radii plus 0.1 Å, and hollows of different stacking aren't told apart. Wavenumbers are with the slab held still, so by the reduced mass the stretch of a bond to one of its atoms is too low, by up to about half where that atom is much the lighter. The layer is held still too, so the stretch of a heavy atom's bond to one of its light atoms can be several times too low. The layer's copies are spectators, and whatever the equation names is added to them. Every structure has that same count, which stay whole on the slab but are arranged anew, and its energy is taken against the layer alone, as its own search arranged it, which needn't be the lowest way. What is added can squeeze the spectators into the rest of a small cell, which can cost more than on a wide face at this coverage. Only a metal atom that is added, bare or in a complex, may bond to spectators, and not if one of its ligands is their like. Any other bond to one counts as another species, and so as another step. Whether such a layer would form, or last at a process's temperature, isn't tested here.", "the_layer_alone_in_rev-vdW-DF2": {"copies_by_their_bonds": {"H to 2 Al": 11, "H to 1 Al and 1 Ti": 8, "H to 2 Al and 1 Ti": 5}}, "known_errors": ["Against 9 binding energies of H, O and small molecules on Ru, Rh and Ir, derived from measurements, the mean absolute error was 0.33 eV (29% of the mean size) in rev-vdW-DF2, 0.49 (43%) in r²SCAN+rVV10, 0.33 (29%) in optB88-vdW and 0.29 (25%) in RPBE. In rev-vdW-DF2, all of them were too strong. RPBE's error is mostly that of NH₃ and two alkanes, which it binds too weakly or not at all. In rev-vdW-DF2, 7 differences between them of over 0.2 eV (0.61 on average) were 25% off, and 100% had the right sign. So rev-vdW-DF2 missed our pass mark (0.2 eV and 25%, with differences under 50% off and 85% right in sign). Trends between faces are barely tested. No measured case had a halogen, a precursor or a large ligand, or was on Mo or a compound.", "In all 26 whole reactions that were checked against tabulated enthalpies (of metal halides, carbonyls and RuO₄), all four methods put the way from the gaseous precursor to the film too far uphill, by a mean 1.6 to 1.9 eV a molecule (47% to 57% of the mean size). Their spread doesn't show this error, and how it's shared among the steps is unknown.", "That check is of clean faces. Among spectators only two values were checked, water's binding among O on Ru and CO's barrier to burning among O on Rh (with 0.44 of a layer, against the measured 0.5), and the mean absolute error was 0.18 eV (20% of the mean size) in rev-vdW-DF2, 0.33 (37%) in r²SCAN+rVV10, 0.18 (21%) in optB88-vdW and 0.27 (30%) in RPBE. These are too few for a pass.", "A lower arrangement may exist. A fragment that is no step's reactant has seldom had such a start.", "Of 161 random states and tops on covered faces, a search twice as long from another seed found one lower by over 0.1 eV for 29 (18%), by 1.12 eV at most, and only a higher one for 25. It found one for 1 of the 2 that had none.", "In 14 random cases with no spin in the narrower cells, VASP's r²SCAN+rVV10 gave the saddles' heights over their two ends within 0.008 eV of this program's on average (1.0% of their mean size), and 0.04 eV at worst."], "search": "The learned potential PET-MAD relaxed 56 starts, and then 96 changes to the lowest. The starts brought the free molecule down onto the layer or into a hole in it, or took its poses from the clean face, so a lower form may lie behind a barrier. One more had DFT's state on the clean face, held while the spectators settled. Another learned potential relaxed the lowest again. DFT relaxed 8 of the proposed structures.", "reaction": "Ti(CH3)Cl3(g) → Ti(CH3)Cl3*", "its_energy_eV": {"covered": {"rev-vdW-DF2": -1.0, "r²SCAN+rVV10": -1.09, "optB88-vdW": -1.16, "signs": "agree"}, "clean": {"rev-vdW-DF2": -2.25, "r²SCAN+rVV10": -2.34, "optB88-vdW": -2.25, "RPBE": -0.92}}, "rise_from_the_clean_face_eV": {"rev-vdW-DF2": 1.24, "r²SCAN+rVV10": 1.25, "optB88-vdW": 1.09, "signs": "agree"}, "in_rev-vdW-DF2": {"bonded": "Cl to 1 Al; Ti to a spectator's H", "bonded_on_the_clean_face": "Ti to 4 Al and 1 Ti; C to 1 Al; Cl to 1 Al (×3)", "bonds_to_the_slab_Å": {"Cl7–Al(s)": [2.36]}, "own_bonds_Å": {"Ti1–C2": 2.07, "C2–H3": 1.1, "C2–H4": 1.1, "C2–H5": 1.1, "Ti1–Cl6": 2.23, "Ti1–Cl7": 2.45, "Ti1–Cl8": 2.2}, "bader_charge_e": -0.34, "bader_charges_e": {"Ti1": 1.84, "C2": -0.4, "H3": 0.02, "H4": 0.02, "H5": 0.02, "Cl6": -0.55, "Cl7": -0.73, "Cl8": -0.54}, "work_function_eV": {"the_layer_alone": 4.11, "with_it": 4.42}, "to_the_nearest_spectators_Å": ["Ti1–H(l) 1.84", "Cl7–H(l) 2.79", "Cl6–H(l) 3.04"], "structure_Å": "Ti1 0.00 0.00 3.12; C2 -0.91 0.79 4.81; H3 -1.22 1.83 4.62; H4 -1.79 0.19 5.10; H5 -0.15 0.76 5.60; Cl6 1.84 1.25 3.25; Cl7 -2.29 0.01 2.25; Cl8 0.44 -2.13 3.46; Al(s) -2.39 -0.06 -0.11; H(l) 0.07 0.49 1.34; H(l) -0.98 -1.24 0.13; H(l) 2.02 1.49 0.23"}, "notes": ["Ti(CH3)Cl3* is bound differently on the clean face (Ti to 4 Al and 1 Ti; C to 1 Al; Cl to 1 Al (×3)), so the two faces' values are of unlike states."], "run_times": ["a search for a fragment's layers with the learned potential PET-MAD (117 atoms): 3,284 s on 16 vCPUs (AMD EPYC).", "anneals by molecular dynamics, and relaxations with a learned potential, and not DFT (108 atoms): 107 s on one shared H100.", "relaxations with a learned potential, and not DFT, 2 runs (108 to 116 atoms): 2 to 3 s each on one shared H100.", "rev-vdW-DF2 relaxation of a slab in our DFT code, 13 runs (108 to 116 atoms): 65 to 915 s each on 16 vCPUs (AMD EPYC, Intel Xeon).", "rev-vdW-DF2 single point on a slab in our DFT code, with a search for lower electronic states, 5 runs (108 to 116 atoms): 59 to 378 s each on 16 vCPUs (AMD EPYC, Intel Xeon).", "a search for a fragment's poses with the learned potential PET-MAD (92 atoms): 869 s on 16 vCPUs (Intel Xeon).", "a search for a fragment's poses among spectators with the learned potential PET-MAD (116 atoms): 1,170 s on 16 vCPUs (Intel Xeon).", "a search for spectators' places around a held fragment with the learned potential PET-MAD (116 atoms): 232 s on 16 vCPUs (Intel Xeon).", "r²SCAN+rVV10 single point on a slab in our DFT code, with a search for lower electronic states, 3 runs (108 to 116 atoms): 124 to 222 s each on 16 vCPUs (AMD EPYC, Intel Xeon).", "optB88-vdW single point on a slab in our DFT code, with a search for lower electronic states, 3 runs (108 to 116 atoms): 44 to 89 s each on 16 vCPUs (AMD EPYC, Intel Xeon).", "RPBE single point on a slab in our DFT code, with a search for lower electronic states, 3 runs (108 to 116 atoms): 29 to 76 s each on 16 vCPUs (AMD EPYC, Intel Xeon).", "rev-vdW-DF2 force constants of an adsorbate by finite differences in our DFT code, 2 runs (116 atoms): 325 to 581 s each on 16 vCPUs (AMD EPYC, Intel Xeon).", "rev-vdW-DF2 relaxation with a molecule's height held in our DFT code, with the learned potential PET-MAD choosing the steps, 2 runs (116 atoms): 330 to 772 s each on 16 vCPUs (Intel Xeon)."]}